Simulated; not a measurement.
{"formula": "Ba4SiAt4", "space_group": "C2/m", "property": "relaxed structure and formation energy", "method": {"name": "r²SCAN+rVV10", "program": "our DFT code", "known_error": "On compounds with a large volume per atom in our tests, it missed measured formation enthalpies by 0.06 eV per atom and volumes by 1.7% on average."}, "notes": ["A learned potential took the relaxation's first steps, and DFT finished it. No distortion of lower symmetry was looked for, except any that an order of spins or orbitals brings, so the crystal may be unstable against one.", "The values with spin–orbit coupling rest on a further run, with no atom moved. All the others leave it out. In our tests on six compounds, our DFT code and VASP differed by 0.01 eV per atom on average in the coupling's effect on the formation energy.", "The hull is built from a list of measured and predicted phases of these elements, in the same method. Most of those were relaxed by a learned potential and then loosely by DFT, which in a few left the potential's cell as it was.", "A label such as Ba1 counts that element's sites, in the structure's order.", "Our list of phases has no other structure of this formula, so none was compared.", "Nearly all the compounds of At from which the hull is built are copies of like elements' compounds, so a missing competing phase is likelier than usual.", "Spin–orbit coupling, left out unless a result names it, is strong in At. In our r²SCAN tests it raised four astatides' formation energies by 0.2 eV per At atom, lowered KAtF₄'s by as much, and narrowed the astatides' gaps by up to 0.9 eV.", "Astatine has no stable isotope, so this crystal is radioactive."], "caution": "Some of these results are doubtful; see the notes after them.", "values": {"formation_energy_eV_per_atom": -1.405, "energy_above_hull_meV_per_atom": 9, "band_gap_eV": 0.56, "gap_is_direct": false, "least_direct_gap_eV": 0.58, "density_g_per_cm3": 5.42, "volume_Å3_per_atom": 48.27, "magnetic_order": "none", "formation_energy_with_spin_orbit_eV_per_atom": -1.309, "band_gap_with_spin_orbit_eV": 0.55, "least_direct_gap_with_spin_orbit_eV": 0.57, "dimensions_of_bonding": 3, "is_polar": false, "nearest_neighbours_Å": {"Ba–Si": 3.21, "Ba–At": 3.59}, "neighbours": {"Ba1": "1 Si at 3.21 Å and 5 At (2 at 3.59, 2 at 3.63 and 1 at 3.68 Å)", "Ba2": "2 Si at 3.30 Å (98° apart) and 4 At (1 at 3.66, 1 at 3.68 and 2 at 3.74 Å)", "Si": "6 Ba (2 at 3.21 and 4 at 3.30 Å) [octahedron, angles 82 to 98°]", "At1": "5 Ba (2 at 3.63, 1 at 3.68 and 2 at 3.74 Å)", "At2": "4 Ba (2 at 3.59, 1 at 3.66 and 1 at 3.68 Å)"}, "lowest_mixture_of_other_formulas": [{"formula": "Ba3SiAt2", "space_group": "Fddd", "share_of_atoms": 0.667, "formation_energy_eV_per_atom": -1.212, "structure_is_by_analogy": true}, {"formula": "BaAt2", "space_group": "Pnma", "share_of_atoms": 0.333, "formation_energy_eV_per_atom": -1.819, "structure_is_by_analogy": true}], "energy_above_that_mixture_meV_per_atom": 9}, "structure": {"cell": {"a": 16.652, "b": 4.975, "c": 12.033, "beta": 119.36}, "sites": [["Ba", "4i", 0.1784, 0, 0.2786], ["Ba", "4i", 0.4144, 0, 0.0896], ["Si", "2a", 0, 0, 0], ["At", "4i", 0.1927, 0, 0.7899], ["At", "4i", 0.3984, 0, 0.5799]], "relaxed_in": "r²SCAN+rVV10", "before_relaxation": {"source": "a guess, made by putting other elements into another crystal's structure, with its cell estimated from like compounds, by learned potentials and a fit to DFT's volumes", "space_group": "C2/m", "cell": {"a": 16.831, "b": 4.965, "c": 12.169, "beta": 119.86}, "sites": [["Ba", "4i", 0.1747, 0, 0.2814], ["Ba", "4i", 0.4101, 0, 0.0793], ["Si", "2a", 0, 0, 0], ["At", "4i", 0.1874, 0, 0.7758], ["At", "4i", 0.4054, 0, 0.5823]]}}, "notes_on_the_results": {"notes": ["With a gap as narrow as this crystal's, r²SCAN+rVV10 can put the wrong valley lowest, as it does in Ge.", "The formation energy is relative to bcc Ba, diamond Si and solid At₂ (a calculated form, as the solid has never been made).", "The relaxed crystal is itself among the listed phases, one built by analogy with a form of Ba₄SiI₄.", "No moments survive from a start with parallel spins.", "The band gap is indirect, from the zone-boundary point k = (0.5, 0.5, 0) to the zone-boundary point k = (1, 0, 0). The least direct gap lies at the zone-boundary point k = (1, 0, 0). Here k is in the reciprocal axes of the conventional cell.", "Spin–orbit coupling changes the gap by at most a third, and on average narrows the direct gaps by under a third of the least one, so the bands are taken not to be inverted by it.", "At its size, the gap in r²SCAN+rVV10 is typically 20 to 40% too narrow, by our tests, and can be under half the real one."]}, "run_times": {"relaxation_and_ground_state": ["The learned potential PET-MAD, first guess at the structure, which DFT may not use (9 atoms): 11 s on 4 vCPUs (Intel Xeon).", "Our DFT code, r²SCAN+rVV10 single point, 2 runs (9 atoms): 52 s (30 k-points) and 2.3 min (24 k-points, spin-polarised) on 4 vCPUs (Intel Xeon).", "Our DFT code, r²SCAN+rVV10 relaxation, 2 runs (9 atoms): 54 s (108 k-points, 2 steps) and 6.8 min (48 k-points, 29 steps) on 16 vCPUs (Intel Xeon).", "Our DFT code, r²SCAN+rVV10 single point with band energies, 2 runs (9 atoms, 54 k-points): 21 s (bands at 40 k-points) and 48 s (bands at 106 k-points) on 16 vCPUs (Intel Xeon).", "Our DFT code, r²SCAN+rVV10+SOC single point with band energies, 2 runs (9 atoms, 30 k-points): 51 s (bands at 10 k-points) and 6.5 min (with a search for the band edges over many further k-points) on 16 vCPUs (AMD EPYC).", "Together these used 4.6 vCPU-hours."]}}